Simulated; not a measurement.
{"step": "CH3C(O)CHC(CH2)O* → CH3C(O)CHCCH2* + O*", "covered_by": "OH*, 4 in the cell, or 2.5 a nm²", "face": "IrSi(011)", "about": "Part of a network of reactions for the thermal atomic layer deposition of IrSi on itself. The slab was cut from the crystal at rev-vdW-DF2's lattice (a = 5.556, b = 3.295, c = 6.265 Å), and is 7.4 Å thick, with its lowest 50% of atoms held and Si outermost. In rev-vdW-DF2 it had the lowest surface energy, by only 1 to 3%, of 38 endings of 9 low-index faces that aren't polar, each in its smallest cell, at chemical potentials midway between those of the film's equilibria with its two neighbouring solids. In rev-vdW-DF2's tests of this slab with Cl, CO and an adatom, a finer k-mesh than the energies' moved an energy of adsorption by up to 0.03 eV (1.6%), and more held layers by 0.07 eV (4.1%), where the percentages are of those energies' mean size.", "method": "Plane-wave PAW DFT in our DFT code. rev-vdW-DF2 made the structures and vibrations, from starts that learned potentials proposed, and r²SCAN+rVV10, optB88-vdW and RPBE are single points on those structures. optB88-vdW is close kin to rev-vdW-DF2, so their agreement shows little. RPBE has no dispersion, so it binds large fragments too weakly, to the slab and to each other. A star marks what is adsorbed. Energies are electronic, with no zero-point energy unless they say so. PET-MAD ran with D3 dispersion. The slab is Ir48Si48, with its lowest 48 atoms held, in a cell of 1.57 nm² by 25 Å, with a dipole correction. Its k-mesh is 2×2 shifted for structures and 2×2 shifted for energies, which are extrapolated from a Gaussian smearing of 0.2 eV. Each energy had a search for lower electronic states. rev-vdW-DF2's also tested for a magnet, and the other methods have spin only where it found one. In a bond or a structure the slab's atoms are marked (s) and the layer's (l), and z is from the slab's highest atom under the layer alone. Atoms count as bonded within 1.22 times the sum of their covalent radii plus 0.1 Å, and hollows of different stacking aren't told apart. Wavenumbers are with the slab held still, so by the reduced mass the stretch of a bond to one of its atoms is too low, by up to about half where that atom is much the lighter. The layer is held still too, so the stretch of a heavy atom's bond to one of its light atoms can be several times too low. The layer's copies are spectators, and whatever the equation names is added to them. Every structure has that same count, which stay whole on the slab but are arranged anew, and its energy is taken against the layer alone, as its own search arranged it, which needn't be the lowest way. What is added can squeeze the spectators into the rest of a small cell, which can cost more than on a wide face at this coverage. Only a metal atom that is added, bare or in a complex, may bond to spectators, and not if one of its ligands is their like. Any other bond to one counts as another species, and so as another step. Whether such a layer would form, or last at a process's temperature, isn't tested here. Each reactant and product is at its lowest found, in a cell of its own with the whole layer.", "the_layer_alone_in_rev-vdW-DF2": {"copies_by_their_bonds": {"O to 1 Si": 4}}, "search": "The learned potential PET-MAD began 18 scans and 40 guesses with the bonds half made, tried tops in 64 further arrangements of the spectators, and refined the lowest. DFT tried 3 of its lowest paths, and a lower one may exist. Moves between sites, of the spectators too, are taken to be faster than the step.", "known_errors": ["Against 15 barriers of small molecules on Ru, Rh, Ir and NiAl, derived from measurements (three are those of functionals that match molecular beams, one of them RPBE), the mean absolute error was 0.41 eV (46% of the mean size) in rev-vdW-DF2, 0.50 (55%) in r²SCAN+rVV10, 0.35 (39%) in optB88-vdW and 0.16 (18%) in RPBE. On average rev-vdW-DF2 put the 7 from the gas 0.56 eV (77%) too low, the 5 splittings on the surface 0.29 eV (31%) too low and the 3 recombinations 0.28 eV (22%) too high. In rev-vdW-DF2, 29 differences between them of over 0.2 eV (0.87 on average) were 58% off, and 86% had the right sign. So rev-vdW-DF2 missed our pass mark (0.2 eV and 25%, with differences under 50% off and 85% right in sign). RPBE met it. Trends between faces are barely tested. No measured case had a halogen, a precursor or a large ligand, or was on Mo or a silicide.", "That check is of clean faces. Among spectators only two values were checked, water's binding among O on Ru and CO's barrier to burning among O on Rh (with 0.44 of a layer, against the measured 0.5), and the mean absolute error was 0.18 eV (20% of the mean size) in rev-vdW-DF2, 0.33 (37%) in r²SCAN+rVV10, 0.18 (21%) in optB88-vdW and 0.27 (30%) in RPBE. These are too few for a pass.", "A lower arrangement may exist. A fragment that is no step's reactant has seldom had such a start.", "Of 161 random states and tops on covered faces, a search twice as long from another seed found one lower by over 0.1 eV for 29 (18%), by 1.12 eV at most, and only a higher one for 25. It found one for 1 of the 2 that had none.", "In 14 random cases with no spin in the narrower cells, VASP's r²SCAN+rVV10 gave the saddles' heights over their two ends within 0.008 eV of this program's on average (1.0% of their mean size), and 0.04 eV at worst."], "outcome": "The top is a saddle that was converged on DFT's forces, with a negative curvature along its mode. DFT relaxations from its two sides gave the structures before and after it. Those could stop at 0.05 eV/Å, so either may be a shelf and no true minimum.", "top_above_the_reactants_eV": {"covered": {"rev-vdW-DF2": 1.27, "r²SCAN+rVV10": 1.42, "optB88-vdW": 1.1, "RPBE": 1.06, "range": "0.36 eV, 30% of their mean size (0.32 eV without RPBE)"}, "clean": {"rev-vdW-DF2": 1.42, "r²SCAN+rVV10": 1.6, "optB88-vdW": 1.22, "RPBE": 1.16}}, "top_above_the_products_eV": {"covered": {"rev-vdW-DF2": 0.54, "r²SCAN+rVV10": 0.8, "optB88-vdW": 0.37, "RPBE": 0.23, "range": "0.57 eV, 118% of their mean size (0.43 eV without RPBE)"}, "clean": {"rev-vdW-DF2": 0.42, "r²SCAN+rVV10": 0.39, "optB88-vdW": 0.4, "RPBE": 0.45}}, "reaction_energy_eV": {"covered": {"rev-vdW-DF2": 0.73, "r²SCAN+rVV10": 0.62, "optB88-vdW": 0.73, "RPBE": 0.83, "range": "0.21 eV, 29% of their mean size (0.11 eV without RPBE)", "signs": "agree"}, "clean": {"rev-vdW-DF2": 1.0, "r²SCAN+rVV10": 1.21, "optB88-vdW": 0.82, "RPBE": 0.71}}, "rise_of_the_top_from_the_clean_face_eV": {"rev-vdW-DF2": -0.12, "r²SCAN+rVV10": -0.05, "optB88-vdW": -0.16, "RPBE": -0.08, "range": "0.11 eV, 107% of their mean size (0.11 eV without RPBE)", "signs": "agree"}, "rates": {"about": "By transition-state theory, at kT/h over the highest in free energy of the top and the two sides, with no tunnelling, diffusion or count of equivalent paths. Where two fragments meet, a constant is per site, and is to be multiplied by both coverages. The adsorbate's atoms vibrate harmonically on a rigid slab, with imaginary modes and those under 50 cm⁻¹ raised to that, which understates the entropy of what is loosely bound. They leave out the layer's own vibrations and the entropy of its arrangements.", "°C": [200, 300, 400], "forward": {"rev-vdW-DF2_zero_point_change_to_the_top_eV": -0.09, "rev-vdW-DF2_prefactor_over_the_top_at_300_°C_per_s": "6.2e+13", "log10_rate_constant_per_s": {"rev-vdW-DF2": [1.1, 3.4, 5.0], "r²SCAN+rVV10": [-0.5, 2.1, 3.9], "optB88-vdW": [2.9, 4.9, 6.3], "RPBE": [3.3, 5.2, 6.6], "range": [3.8, 3.1, 2.7], "range_without_RPBE": [3.4, 2.8, 2.4]}}, "backward": {"rev-vdW-DF2_zero_point_change_to_the_top_eV": -0.07, "rev-vdW-DF2_prefactor_over_the_top_at_300_°C_per_s": "8.7e+12", "log10_rate_constant_per_s": {"rev-vdW-DF2": [7.9, 8.8, 9.5], "r²SCAN+rVV10": [5.1, 6.5, 7.5], "optB88-vdW": [9.7, 10.3, 10.7], "RPBE": [11.2, 11.5, 11.8], "range": [6.1, 5.0, 4.3], "range_without_RPBE": [4.6, 3.8, 3.2]}}}, "in_rev-vdW-DF2": {"apart": {"CH3C(O)CHC(CH2)O*": "C to 1 Si; C to 1 Ir (×3); O to 1 Si (×2)", "CH3C(O)CHCCH2*": "C to 1 Ir (×2); C to 1 Ir and 1 Si; O to 1 Si", "O*": "O to 1 Ir and 1 Si"}, "along_the_path": {"before": {"eV_against_the_top_on_the_structures_mesh": -0.92, "parting_C4–O5_Å": 1.46, "bonded": "C to 1 Si; C to 1 Ir (×3); O to 1 Si (×2)"}, "top": {"eV_against_the_top_on_the_structures_mesh": 0.0, "parting_C4–O5_Å": 2.37, "bonded": "C to 1 Si; C to 1 Ir; O to 1 Si (×2)"}, "after": {"eV_against_the_top_on_the_structures_mesh": -0.17, "parting_C4–O5_Å": 3.14, "bonded": "C to 1 Si; C to 1 Ir; O to 1 Si (×2)"}}, "at_the_top": {"bonds_to_the_slab_Å": {"C1–Si(s)": [1.95], "C4–Ir(s)": [1.97], "O5–Si(s)": [1.59], "O13–Si(s)": [1.72]}, "own_bonds_Å": {"C1–C4": 1.51, "C4–C6": 1.48, "C6–C8": 1.38, "C8–C9": 1.5, "C8–O13": 1.38}, "bader_charge_e": -2.45, "bader_charges_e": {"C1": -0.57, "C4": -0.04, "O5": -1.35, "C6": -0.07, "C8": 0.52, "C9": 0.03, "O13": -1.33}, "work_function_eV": {"the_layer_alone": 4.97, "with_it": 4.96}, "wavenumbers_cm-1": "200i 84 138 147 164 192 209 238 253 355 378 446 496 547 589 605 684 761 797 830 951 990 996 1004 1054 1118 1143 1262 1318 1353 1412 1423 1509 2908 2930 2978 2990 3035 3054", "to_the_nearest_spectators_Å": ["O5–H(l) 2.96", "H2–O(l) 3.26", "O13–H(l) 3.46"], "structure_Å": "C1 0.00 0.00 1.59; H2 0.01 1.02 2.02; H3 0.18 -0.71 2.41; C4 -1.32 -0.25 0.91; O5 -1.43 -2.50 1.61; C6 -2.64 0.00 1.53; H7 -3.07 -0.93 1.92; C8 -3.33 1.14 1.88; C9 -4.52 1.08 2.79; H10 -5.35 1.67 2.37; H11 -4.85 0.05 2.97; H12 -4.25 1.54 3.75; O13 -2.98 2.43 1.53; Si(s) 1.12 -0.15 0.00; Ir(s) -1.20 -0.48 -1.05; Si(s) -1.38 -2.84 0.07; Si(s) -3.49 2.86 -0.05; H(l) -2.28 -5.30 2.05; O(l) 2.22 3.40 1.64; H(l) -2.69 5.81 2.17"}}, "run_times": ["a search for a fragment's layers with the learned potential PET-MAD (152 atoms): 7,914 s on 16 vCPUs (AMD EPYC).", "anneals by molecular dynamics, and relaxations with a learned potential, and not DFT (104 atoms): 122 s on one shared H100.", "relaxations with a learned potential, and not DFT (104 atoms): 1 s on one shared H100.", "rev-vdW-DF2 relaxation of a slab in our DFT code, 5 runs (104 atoms): 120 to 155 s each on 16 vCPUs (AMD EPYC).", "rev-vdW-DF2 single point on a slab in our DFT code, with a search for lower electronic states, 3 runs (104 to 117 atoms): 78 to 459 s each on 16 vCPUs (AMD EPYC, Intel Xeon).", "a search for a fragment's poses with the learned potential PET-MAD (109 atoms): 669 s on 16 vCPUs (AMD EPYC).", "a search for a step's saddles with the learned potential PET-MAD, 2 runs (109 to 117 atoms): 1,220 to 1,343 s each on 16 vCPUs (AMD EPYC, Intel Xeon).", "a search for a fragment's poses among spectators with the learned potential PET-MAD (117 atoms): 557 s on 16 vCPUs (Intel Xeon).", "rev-vdW-DF2 search for a saddle and its ends in our DFT code, with the learned potential PET-MAD choosing the steps (117 atoms): 966 s on 16 vCPUs (AMD EPYC).", "r²SCAN+rVV10 single point on a slab in our DFT code, with a search for lower electronic states, 2 runs (104 to 117 atoms): 168 to 343 s each on 16 vCPUs (AMD EPYC, Intel Xeon).", "optB88-vdW single point on a slab in our DFT code, with a search for lower electronic states, 2 runs (104 to 117 atoms): 58 to 155 s each on 16 vCPUs (AMD EPYC, Intel Xeon).", "RPBE single point on a slab in our DFT code, with a search for lower electronic states, 2 runs (104 to 117 atoms): 34 to 85 s each on 16 vCPUs (AMD EPYC, Intel Xeon).", "rev-vdW-DF2 force constants of an adsorbate by finite differences in our DFT code, 3 runs (117 atoms): 630 to 1,424 s each on 16 vCPUs (AMD EPYC, Intel Xeon)."]}